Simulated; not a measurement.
{"formula": "ScTiGa2", "space_group": "P4/mmm", "property": "magnetic moments under pressure", "method": {"name": "r²SCAN, from cells of slightly less and more volume with the shape and atoms relaxed, at 0 K", "program": "dft", "known_error": "In our tests of r²SCAN on three strongly magnetic metals, the net moment's fall with pressure was within 12% of the measured one in two of them, but three times too small in YFe₂, and in 29 crystals whose d ln m/d ln V was 1 or more, another meta-GGA found no magnetic order in half, and typically differed by a factor of two in the rest."}, "notes": ["The remaining notes are on the crystal's structure and ground state.", "r²SCAN can give a metal moments that are too large, or that the real one lacks, and can choose the wrong order."], "caution": "The crystal's structure or ground state is in some doubt; see the notes after the results.", "structure": {"cell": {"a": 2.909, "c": 7.977}, "sites": [["Sc", "1a", 0, 0, 0], ["Ti", "1b", 0, 0, 0.5], ["Ga", "2h", 0.5, 0.5, 0.2618]], "relaxed_in": "r²SCAN", "starting_structure": "a calculated one from the Alexandria database"}, "values": {"log_moment_slope_with_log_volume": 0.73, "hydrostatic_bulk_modulus_GPa": 99.6}, "ground_state": {"method": "r²SCAN", "program": "dft", "energy_above_hull_meV_per_atom": 55, "magnetic_order": "antiferromagnetic", "kind_of_order_is_decided_in_this_method": false}, "notes_on_the_results": {"notes": ["With 2% less and more volume (steps of 0.02 in ln V), and the shape and atoms relaxed, in the same magnetic order, the pressure changes by +2.06 and −1.93 GPa, which is a bulk modulus of 99.6 GPa. Each 1% of volume changes a by 0.38% and c by 0.25%.", "The integral of the spin density's size, which is 0.13 μB per atom, changes by −1.48% when squeezed and by +1.45% when stretched, so d ln m/d ln V is 0.73.", "The remaining notes are on the crystal's structure and ground state.", "The magnetic order is undecided, since the lowest states are too close to rank with confidence."]}, "run_times": {"this_property": ["r²SCAN relaxation in a fixed cell, 5 runs (8 atoms, 676 k-points, spin-polarised): from 11 s (1 step) to 24 s (3 steps) on 16 vCPUs, summing to 75 s."]}}